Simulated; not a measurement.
{"material": "amorphous SiO₂/largely crystalline HfO₂ with an oxide layer of 50% Tb and 50% Zr", "family": "dipole layers between amorphous silica and largely crystalline hafnia", "design": {"dopant": "Zr", "codopant": "Tb", "share": 50}, "added_cations_1e14_per_cm2": {"Tb": 3.63, "Zr": 3.63}, "method": "Learned potentials made this structure. NEP89 quenched the two films, and PET-MAD relaxed them, and then, with every mass set to 25 u, melted the middle of the stack at 5000 K, held it at 3200 K for 4.5 ps, cooled it to 1400 K in 9 ps and then to 100 K, and relaxed it. r²SCAN in our DFT code at 500 eV (PAW, Γ point, dipole correction) then relaxed it for up to 12 steps, towards 0.12 eV/Å. Atoms tagged 0 stayed where the potentials put them, and those tagged 2 moved as one body. The undoped stacks' and crystalline oxides' values were calculated beforehand in our DFT code, with the same PAW files. A threshold shift is the vacuum step of a blank, which is the same stack with a layer of HfO₂, less this stack's. The learned potential is poor for open 4f shells, so it melted Y in place of Tb, and only the DFT relaxation tells the two apart. There Tb is trivalent, with its 4f electrons held in the core, so their levels are left out of the gap.", "check_against_measurements": "This method missed its check: for six elements, differences between mean shifts were 0.32 V off, where 0.25 was allowed and predicting no change gives 0.44. That supports a large change's direction, and not its size. The other quantities are unchecked. No measured shift was compared for Tb. No measured shift was compared for Zr.", "limits": "There is no silicon channel, gate metal or fixed charge, and the layer was put at the interface by hand. The potentials have no explicit long-range electrostatics. PET-MAD's energies favour large dipoles more than r²SCAN's do, so it probably exaggerates differences between layers. The slab's free faces can set its gap. The melt's height is fixed by an assumed volume for each oxide, which the added thickness mostly repeats.", "note": "This is one small glass. Its step scatters from glass to glass by 0.6 to 1.2 V, depending on the layer, so only the mean of many is a prediction. A state's shares are as our DFT code divides it among the atoms, and another division would give other shares.", "caution": "Some of these results are doubtful; see the notes after them.", "zero_of_the_shifts": "The blank only adds HfO₂ to HfO₂, which should shift nothing, yet its vacuum step lies 0.26 ± 0.05 V from that of the stack with no layer, for an unknown cause. So the zero of these shifts is unsure by about that much, and those from the blank were mostly more negative than the measured ones.", "threshold_shift_of_all_cells_V": {"mean": -0.348, "standard_error": 0.06, "cells": 125, "mean_from_the_stack_with_no_layer": -0.085}, "r2SCAN": {"vacuum_step_hafnia_less_silica_eV": -1.367, "slab_gap_eV": 4.009, "highest_filled_state_shares": {"Si": 0.02, "O": 0.95, "Hf": 0.01, "Zr": 0.01, "Tb": 0.0}, "lowest_empty_state_shares": {"Si": 0.0, "O": 0.39, "Hf": 0.59, "Zr": 0.01, "Tb": 0.01}, "threshold_shift_V": -0.106, "largest_force_left_eV_per_angstrom": 0.077, "dopants": {"Tb": {"effective_coordination_number": 4.64, "oxygen_bond_angstrom": 2.236, "share_of_its_oxygens_on_Si": 0.41, "share_of_its_oxygens_on_Hf": 0.47}, "Zr": {"effective_coordination_number": 5.28, "oxygen_bond_angstrom": 2.089, "share_of_its_oxygens_on_Si": 0.4, "share_of_its_oxygens_on_Hf": 0.45}}, "Si_O_Si_bridges": 44, "oxygens_on_one_Si": 10, "O_O_bonds": 0}, "structure_from_the_learned_potentials": {"cell_angstrom": [10.5, 10.5, 29.0], "elements": "Si Si O O O O O Si O O Si O O O Si O O O Si O O Si Si O O O O Si O O O O Si O Si O Si O Si O O O O O Si O Si Si Si O O Si Si O O O O O O Si O O O O O Si O Si Si O Si O O O O Hf O Hf Hf Hf O O O O O O Hf Hf Hf O O O Hf Hf Hf O O O O O Hf O O O O Hf Hf O O Hf O Hf O O O Hf Hf O O O Hf Hf O O Hf O Hf Hf O Hf O Hf O O O O O O O O O O O O O O Zr O O O Zr Zr Tb O O O Tb O O Tb Zr O O Tb O O", "tags": "0001110101000000110010010001101100011110110111111000000001011011000101102221221221121121121221121121222211112222121212121211112221221111111122221111111111111111111111", "positions_angstrom": [[7.484, 8.54, 6.131], [7.099, 0.85, 6.12], [1.597, 6.34, 5.789], [9.154, 6.329, 15.224], [8.081, 4.354, 12.05], [8.002, 8.781, 10.975], [4.735, 9.194, 8.798], [2.613, 7.301, 10.979], [6.748, 2.186, 5.253], [8.978, 0.84, 10.942], [2.865, 2.581, 6.256], [6.34, 3.605, 7.364], [8.898, 7.745, 6.178], [1.711, 3.65, 5.819], [1.023, 4.974, 6.43], [5.766, 0.5, 7.019], [4.163, 6.665, 11.015], [7.007, 9.373, 16.243], [5.43, 6.338, 5.895], [4.28, 2.982, 5.616], [7.983, 3.038, 9.919], [6.027, 9.98, 8.27], [9.657, 0.68, 7.95], [10.163, 3.084, 11.417], [5.428, 6.012, 7.51], [2.886, 7.628, 7.746], [1.308, 4.886, 8.032], [4.266, 5.01, 11.307], [1.714, 6.353, 10.091], [9.919, 5.189, 6.239], [6.831, 0.08, 9.537], [0.788, 4.69, 12.631], [6.574, 5.019, 8.147], [10.076, 2.051, 8.744], [5.82, 3.424, 5.823], [1.996, 2.395, 10.426], [6.905, 7.935, 16.931], [3.854, 2.04, 12.522], [1.947, 5.691, 13.227], [6.456, 7.503, 5.465], [4.398, 1.577, 9.9], [9.972, 5.182, 10.112], [7.07, 8.876, 7.679], [6.582, 7.324, 13.17], [6.92, 3.772, 10.971], [6.409, 4.859, 9.749], [9.757, 4.8, 11.707], [4.912, 1.324, 11.432], [8.311, 10.086, 10.149], [3.097, 2.569, 7.855], [2.08, 8.963, 5.66], [1.762, 10.338, 6.49], [2.645, 7.499, 6.141], [8.332, 1.097, 7.14], [2.472, 10.2, 7.934], [7.482, 9.965, 5.319], [10.321, 6.966, 8.189], [2.701, 8.722, 10.229], [4.007, 6.961, 5.452], [0.549, 5.837, 9.122], [5.162, 10.312, 11.852], [2.395, 1.121, 5.735], [9.363, 9.918, 8.909], [3.802, 4.163, 10.012], [0.201, 0.15, 6.819], [9.241, 6.435, 7.068], [7.943, 5.784, 7.759], [9.352, 2.264, 10.24], [3.154, 8.936, 8.668], [2.076, 7.193, 12.522], [3.26, 2.677, 9.475], [5.884, 4.93, 5.167], [5.625, 4.213, 21.817], [5.627, 7.713, 21.81], [8.152, 0.72, 22.011], [7.791, 7.904, 19.662], [8.149, 7.718, 22.008], [4.368, 0.713, 23.394], [0.623, 7.547, 19.447], [9.618, 4.216, 23.406], [2.898, 7.71, 22.001], [1.824, 3.128, 14.728], [0.655, 4.454, 17.309], [0.378, 0.726, 21.812], [0.629, 7.309, 17.411], [7.276, 5.99, 20.201], [4.37, 4.211, 23.399], [2.678, 1.546, 18.844], [4.005, 7.445, 18.484], [5.658, 2.465, 23.774], [9.438, 6.213, 12.481], [0.374, 4.213, 21.823], [9.618, 7.716, 23.395], [7.886, 4.2, 19.358], [9.641, 5.865, 17.018], [3.219, 2.459, 23.828], [9.596, 8.892, 19.783], [7.029, 2.48, 20.189], [0.41, 9.468, 23.757], [5.857, 4.256, 18.567], [1.786, 9.464, 22.29], [0.376, 7.712, 21.812], [2.902, 0.716, 22.003], [3.219, 9.461, 23.815], [2.639, 1.87, 16.832], [9.838, 0.816, 19.649], [0.75, 4.196, 19.433], [6.362, 6.757, 16.004], [8.468, 5.971, 23.827], [9.622, 0.717, 23.397], [5.629, 0.723, 21.815], [1.782, 2.463, 22.302], [2.381, 8.347, 19.28], [5.658, 9.464, 23.761], [8.012, 4.586, 17.376], [7.034, 5.966, 22.299], [1.023, 1.268, 15.26], [8.15, 4.216, 22.02], [2.792, 3.788, 18.603], [3.22, 5.966, 23.825], [4.41, 4.255, 19.907], [7.037, 9.468, 22.298], [2.084, 10.098, 15.439], [4.264, 6.178, 19.965], [7.722, 0.737, 16.425], [1.51, 2.474, 20.268], [4.367, 7.711, 23.389], [1.782, 5.96, 22.302], [8.471, 9.467, 23.826], [5.827, 0.876, 19.555], [0.408, 5.968, 23.773], [7.034, 2.467, 22.304], [6.037, 7.955, 18.353], [9.688, 5.698, 19.224], [0.956, 0.46, 18.71], [9.562, 2.933, 19.465], [1.569, 5.877, 20.191], [4.5, 3.737, 15.702], [4.081, 0.075, 18.651], [6.196, 1.231, 15.081], [8.47, 2.466, 23.833], [5.658, 5.965, 23.766], [0.41, 2.463, 23.776], [2.898, 4.212, 22.017], [3.197, 4.799, 12.572], [6.105, 1.276, 17.624], [7.857, 5.99, 13.701], [6.884, 9.609, 20.201], [6.266, 2.295, 11.634], [8.32, 7.512, 17.678], [2.6, 4.141, 16.4], [5.96, 4.875, 16.55], [4.393, 0.187, 16.42], [5.653, 4.578, 11.994], [6.888, 4.412, 14.771], [0.968, 1.144, 13.282], [6.006, 8.399, 11.496], [4.304, 2.19, 20.014], [9.581, 1.142, 15.724], [5.58, 2.899, 13.889], [1.741, 2.662, 12.422], [2.068, 5.912, 14.815], [8.49, 0.543, 18.308], [2.069, 7.989, 15.853], [3.922, 8.561, 16.684], [3.744, 5.883, 17.164]]}, "structure_after_r2SCAN": {"cell_angstrom": [10.5, 10.5, 29.0], "elements": "Si Si O O O O O Si O O Si O O O Si O O O Si O O Si Si O O O O Si O O O O Si O Si O Si O Si O O O O O Si O Si Si Si O O Si Si O O O O O O Si O O O O O Si O Si Si O Si O O O O Hf O Hf Hf Hf O O O O O O Hf Hf Hf O O O Hf Hf Hf O O O O O Hf O O O O Hf Hf O O Hf O Hf O O O Hf Hf O O O Hf Hf O O Hf O Hf Hf O Hf O Hf O O O O O O O O O O O O O O Zr O O O Zr Zr Tb O O O Tb O O Tb Zr O O Tb O O", "tags": "0001110101000000110010010001101100011110110111111000000001011011000101102221221221121121121221121121222211112222121212121211112221221111111122221111111111111111111111", "positions_angstrom": [[7.484, 8.54, 6.131], [7.099, 0.85, 6.12], [1.597, 6.34, 5.789], [9.139, 6.462, 14.966], [8.031, 4.346, 12.008], [8.033, 8.785, 10.998], [4.735, 9.194, 8.798], [2.575, 7.323, 10.945], [6.748, 2.186, 5.253], [8.959, 0.858, 10.934], [2.865, 2.581, 6.256], [6.34, 3.605, 7.364], [8.898, 7.745, 6.178], [1.711, 3.65, 5.819], [1.023, 4.974, 6.43], [5.766, 0.5, 7.019], [4.112, 6.675, 10.916], [6.888, 9.543, 16.034], [5.43, 6.338, 5.895], [4.28, 2.982, 5.616], [7.944, 3.025, 9.877], [6.027, 9.98, 8.27], [9.657, 0.68, 7.95], [10.103, 3.103, 11.399], [5.428, 6.012, 7.51], [2.886, 7.628, 7.746], [1.308, 4.886, 8.032], [4.226, 5.035, 11.226], [1.641, 6.364, 10.115], [9.919, 5.189, 6.239], [6.814, 0.03, 9.568], [0.696, 4.779, 12.54], [6.574, 5.019, 8.147], [10.076, 2.051, 8.744], [5.82, 3.424, 5.823], [1.934, 2.458, 10.358], [6.853, 8.084, 16.679], [3.775, 2.093, 12.441], [1.886, 5.719, 13.127], [6.456, 7.503, 5.465], [4.328, 1.54, 9.868], [9.92, 5.114, 10.011], [7.07, 8.876, 7.679], [6.432, 7.348, 12.972], [6.884, 3.768, 10.926], [6.406, 4.882, 9.735], [9.684, 4.826, 11.62], [4.84, 1.34, 11.404], [8.329, 10.081, 10.165], [3.097, 2.569, 7.855], [2.08, 8.963, 5.66], [1.762, 10.338, 6.49], [2.645, 7.499, 6.141], [8.332, 1.097, 7.14], [2.472, 10.2, 7.934], [7.482, 9.965, 5.319], [10.321, 6.966, 8.189], [2.671, 8.749, 10.216], [4.007, 6.961, 5.452], [0.526, 5.82, 9.106], [5.083, 10.34, 11.86], [2.395, 1.121, 5.735], [9.358, 9.92, 8.908], [3.811, 4.164, 9.94], [0.201, 0.15, 6.819], [9.241, 6.435, 7.068], [7.943, 5.784, 7.759], [9.323, 2.274, 10.217], [3.154, 8.936, 8.668], [2.065, 7.248, 12.495], [3.229, 2.682, 9.455], [5.884, 4.93, 5.167], [5.581, 4.384, 21.515], [5.583, 7.884, 21.508], [8.108, 0.89, 21.709], [7.77, 8.078, 19.381], [8.105, 7.889, 21.706], [4.324, 0.884, 23.092], [0.579, 7.71, 19.17], [9.574, 4.386, 23.104], [2.854, 7.881, 21.699], [1.762, 3.2, 14.527], [0.586, 4.58, 17.058], [0.334, 0.897, 21.511], [0.594, 7.46, 17.141], [7.257, 6.172, 19.918], [4.326, 4.382, 23.098], [2.671, 1.678, 18.578], [3.961, 7.638, 18.272], [5.614, 2.636, 23.472], [9.316, 6.29, 12.26], [0.33, 4.384, 21.521], [9.574, 7.887, 23.093], [7.852, 4.369, 19.116], [9.61, 6.026, 16.762], [3.175, 2.63, 23.527], [9.578, 9.094, 19.495], [7.0, 2.65, 19.909], [0.366, 9.639, 23.455], [5.817, 4.45, 18.346], [1.742, 9.635, 21.988], [0.332, 7.883, 21.51], [2.858, 0.887, 21.702], [3.175, 9.632, 23.513], [2.65, 2.015, 16.591], [9.791, 0.971, 19.362], [0.706, 4.352, 19.164], [6.348, 6.903, 15.734], [8.424, 6.142, 23.526], [9.578, 0.888, 23.096], [5.585, 0.894, 21.513], [1.738, 2.634, 22.001], [2.319, 8.552, 19.037], [5.614, 9.635, 23.46], [7.98, 4.761, 17.144], [6.99, 6.137, 21.998], [1.004, 1.348, 15.136], [8.106, 4.387, 21.718], [2.743, 3.941, 18.343], [3.176, 6.137, 23.524], [4.334, 4.428, 19.651], [6.993, 9.639, 21.996], [2.129, 10.216, 15.246], [4.24, 6.351, 19.724], [7.671, 0.89, 16.176], [1.489, 2.629, 19.982], [4.323, 7.882, 23.088], [1.738, 6.131, 22.0], [8.427, 9.638, 23.524], [5.831, 1.046, 19.243], [0.365, 6.139, 23.472], [6.99, 2.638, 22.003], [6.009, 8.061, 18.105], [9.664, 5.885, 18.96], [0.888, 0.678, 18.364], [9.526, 3.096, 19.201], [1.55, 6.041, 19.895], [4.455, 3.92, 15.546], [4.091, 0.207, 18.381], [6.174, 1.332, 14.82], [8.426, 2.637, 23.532], [5.614, 6.136, 23.464], [0.366, 2.634, 23.475], [2.855, 4.383, 21.715], [3.129, 4.835, 12.466], [6.061, 1.536, 17.328], [7.772, 6.088, 13.525], [6.841, 9.765, 19.907], [6.193, 2.316, 11.551], [8.295, 7.693, 17.388], [2.545, 4.294, 16.198], [5.938, 5.044, 16.357], [4.386, 0.302, 16.118], [5.604, 4.612, 11.931], [6.866, 4.513, 14.624], [0.903, 1.166, 13.17], [5.955, 8.476, 11.308], [4.296, 2.356, 19.714], [9.558, 1.255, 15.566], [5.484, 3.043, 13.762], [1.658, 2.705, 12.353], [2.005, 5.921, 14.709], [8.365, 0.713, 18.099], [2.094, 8.079, 15.608], [3.947, 8.678, 16.439], [3.611, 6.096, 16.963]]}, "notes_on_the_results": {"known_limit": "Where our DFT code holds a lanthanide's 4f shell in the core, it uses pslibrary's PAW files with an added f projector. That projector was set by agreement with VASP, so a repeat in VASP isn't wholly independent. "}, "run_times": ["melt and quench of 2 cells with the learned potential PET-MAD, 64 runs (166 atoms): 2,493 to 5,575 s each on 4 vCPUs (AMD EPYC, Intel Xeon).", "r²SCAN relaxation in our DFT code, 127 runs (166 atoms): 112 to 939 s each on 16 vCPUs (AMD EPYC, Intel Xeon).", "HSE06 single point in our DFT code, 4 runs (166 atoms): 434 to 899 s each on 16 vCPUs (AMD EPYC, Intel Xeon)."]}